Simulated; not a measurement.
{"formula": "Zn2MnPd2O8", "space_group": "C2/m", "property": "altermagnetism and spin splitting", "method": {"name": "r²SCAN", "program": "dft", "known_error": "Its classing of a given order agreed with a second analysis for all 137 antiferromagnets in our tests, so it is as sure as the calculated order and structure."}, "notes": ["These values belong to the calculated collinear order, which may well not be the real one, and another order would have others.", "The remaining notes are on the crystal's structure and ground state.", "r²SCAN can choose the wrong magnetic order, or give one to a crystal that really has none."], "caution": "The crystal's structure or ground state is in some doubt; see the notes after the results.", "values": {"is_altermagnet": false, "largest_spin_moment_within_a_sphere_μB": 2.53}, "structure": {"cell": {"a": 9.649, "b": 5.927, "c": 5.028, "beta": 100.17}, "sites": [["Zn", "4i", 0.2981, 0, 0.9238], ["Mn", "2a", 0, 0, 0], ["Pd", "4h", 0, 0.2504, 0.5], ["O", "4i", 0.105, 0, 0.3533], ["O", "4i", 0.3886, 0, 0.6099], ["O", "8j", 0.1176, 0.2223, 0.8734]], "relaxed_in": "r²SCAN", "starting_structure": "a calculated one, made by putting other elements into a structure from the Materials Project or the Crystallography Open Database and relaxing it with the learned potential PET-OMat"}, "ground_state": {"method": "r²SCAN", "program": "dft", "energy_above_hull_meV_per_atom": 39, "magnetic_order": "antiferromagnetic"}, "notes_on_the_results": {"notes": ["In the calculated order, spins are parallel out to 5.03 Å, and opposed in half of the Mn–Mn pairs at 5.66 Å and in all at 5.93 Å. The real crystal's pattern can be another.", "It isn't an altermagnet, since a translation takes one spin's atoms to the other's, which makes the two spins' bands the same at every k-point. None of the orders that were searched is one.", "The remaining notes are on the crystal's structure and ground state.", "Without a U, the gap in r²SCAN of a compound with moments on an open d shell can be several times too narrow."]}}